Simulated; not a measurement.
{"reaction": "[WOF₄(OH)]⁻ + H⁺ + e⁻ ⇌ [WOF₄(H₂O)]⁻", "what": "Reduction of W(VI) with 4 × fluoride, at a net charge of −1, to W(V), with a proton for each electron", "ligand": {"name": "fluoride", "as_a_neutral_molecule": "HF", "SMILES_without_its_movable_protons,_and_with_its_donors_numbered": "[F-:1]"}, "about": "An equilibrium in water at 25 °C and infinite dilution, of the sort that decides what wet etches, cleans and polishes dissolve and keep in solution. A complex here has one central atom, and is given in its lowest form found, with whatever number of bound waters that has. Ions and ligands are crossed to fill series, so many of these species would really precipitate, polymerise or react further, or form too slowly to be seen, and none of that is considered.", "series": ["Reduction of M(VI) with 4 × fluoride, at a net charge of −1, to M(V), with a proton for each electron", "Reduction of W(VI) with 4 × L, at a net charge of −1, to W(V), with a proton for each electron", "Reduction of W(VI) with n × fluoride, at a net charge of −1, to W(V), with a proton for each electron", "Reduction of W(VI) with 4 × fluoride, at a net charge of q, to W(V), with a proton for each electron"], "method": {"solvent": "There are two models of the water, both inside a continuum. The fuller one gives each solute 12 explicit outer waters, beyond any that are bound to its centre. The other has no outer waters. The continuum has no hydrogen bonds, and hydrates small or highly charged ions too weakly, so without outer waters a reaction that neutralises charge is often too favourable by many powers of ten.", "structures": "The learned potential OrbMol-v2, with a cheap continuum and corrections from DFT, searched the number of bound waters, the donors, the protons' places, the shape and the conformation. The lowest forms were then relaxed in B3LYP-D4 by PySCF, in C-PCM water with SMD's radii, with def2-SVP on H to F, def2-TZVP on heavier atoms (less the main groups' f functions), and diffuse functions on N, chalcogens and halogens. They were ranked by their free energy in ωB97M-V, the main method, less 8 kJ/mol for each bound water, which is our estimate of its gain from outer waters. The lowest was given outer waters, as were any close second and any likely form with one or two more bound waters, which may last only among outer ones. The lowest of those was then taken, by that method and the potential's vibrations, or by DFT's own where those were in doubt. It's used in every method. The model with no outer waters uses the form from which that cluster was begun, which needn't be its own lowest. Except under its clusters, a species is described below as it is with no outer waters.", "outer_waters": "The learned potential searched about 250 arrangements of the outer waters on that form, and B3LYP-D4 relaxed the whole of the likeliest cluster in which the solute keeps its protons and ligands. Its vibrations are from one-sided differences of DFT's forces, less the potential's estimate of their anharmonic error. A solute X has the chemical potential of X(H₂O)₁₂, less that of (H₂O)₁₂ at a twelfth of the liquid's concentration. One minimum so stands for the liquid's many arrangements. Bound waters may come off as it relaxes, which leaves more than 12 outer ones, and those further ones are subtracted at water's own chemical potential. The solute's conformation isn't searched again among the waters, so it may keep an inner hydrogen bond that they would really open. A free ligand, or an ion with only water's ligands, usually has the mean of two or three independent searches. Any CCSD(T) value with outer waters is ωB97M-V's, plus what CCSD(T) changes in the reaction without them, in which each proton is for this counted as H₃O⁺ less H₂O. There is none if a species has another form among the waters.", "free_energies": "All methods share the terms for nuclear motion: a rigid rotor with B3LYP-D4's unscaled harmonic vibrations, from differences of its forces, with Grimme's free-rotor entropy for modes under about 100 cm⁻¹. Small imaginary wavenumbers, which waters' nearly free turns often give, count as real. The terms include the spin's multiplicity and the symmetry number, which for a complex and its clusters is that of its donors on the nearest ideal polyhedron, halved if it's chiral and its ligand isn't. A linear complex has the whole molecule's, if that is larger. Other forms, conformers and orbital degeneracy aren't counted. Solutes are at 1 mol/L, and water is the pure liquid.", "stand_ins": "So it searched again, with a closed-shell element standing in for the centre, for the forms and outer waters of [WOF₄(OH)]⁻, and for the forms and outer waters of [WOF₄(H₂O)]⁻. DFT relaxed both results with the real element, and the second was taken if it was clearly lower or a new form.", "energies": "Final energies are single points by PySCF, in the def2-TZVPD basis with density fitting, in SMD's continuum of water at 25 °C, with SMD18's radii for Br and I and at least 2 Å for each metal. Elements past Kr have def2's scalar-relativistic core potentials, and there is no other relativity, no spin–orbit coupling and no counterpoise correction. The second continuum is C-PCM, with 1.2 times the van der Waals radii (1.32 Å for H, and at least 2.4 Å for metals) and no surface tensions. The values in a vacuum are on the same structures. There most ions with two or more negative charges don't bind their last electrons, which only the basis holds in. Open shells are unrestricted. Several fillings of the centre's open shell were tried where its levels lie close.", "water": "With outer waters, a water molecule's chemical potential is the step from (H₂O)₁₂ to (H₂O)₁₃, by the means of about 16 searches of each. Without them, it's that of one molecule in the continuum, at 55.34 mol/L.", "electrons": "The electron is at the standard hydrogen electrode, with H₂ gas at 1 bar calculated in the same method.", "properties": "Charges, spins and Wiberg's bond orders are of ωB97M-V's orbitals in SMD, in intrinsic atomic orbitals that are built on the free atoms' Hartree–Fock orbitals. The frontier levels are that calculation's too, where the lowest empty one is often a diffuse state, and the dipole is about the centre of mass.", "tests": "Of 464 species that were searched again with twice the starts, 13 came out over 14 kJ/mol lower with outer waters, which is 2.5 powers of ten in a constant, and 13 as much higher. The largest fall was 25 kJ/mol. Of 925 searches of outer waters on ions that had several, 1 ended over 25 kJ/mol above their middle one, or the lower of two. Such a stray is left out, but wouldn't be noticed in a complex with a ligand, which nearly always has only one. In 189 reactions with no outer waters, ωB97M-V/def2-QZVPPD was 2.9 kJ/mol from the main method on average (4.2% of their free energies' mean size). In 189 reactions with no outer waters, ωB97M-V by Psi4 was 0.9 kJ/mol from the main method on average (1.3% of their free energies' mean size).", "runs": "The runs below include those on rival forms, whose warnings needn't apply to the forms that are used."}, "results": [{"model": "with 12 outer waters", "equation": "[WOF₄(OH)]⁻ + H⁺ + e⁻ ⇌ [WOF₄(H₂O)]⁻", "known_error": "Against 76 potentials that were measured, or follow from measured constants, ωB97M-V's values with 12 outer waters were 0.20 V off on average (34% of their mean size), with a mean error of +0.12. The other methods' average misses were: PBE0-D3(BJ) 0.19, r²SCAN-D4 0.31, CCSD(T) 0.08 (on 12). Between like-charged cases that differ only in the ion or the ligand, the 104 changes were off by 35% of their measured mean size, and 96% of the 83 of 0.2 V or more had the right sign. Within one oxidation state, the 46 changes were off by 14% of their measured mean size, and 100% of the 35 of 0.2 V or more had the right sign. The check of ωB97M-V, whose marks were 0.3 V, 50% and 85%, was passed. For the 6 with this case's charges, the mean error was +0.17, with a standard deviation of 0.39. Too few have this ion or this ligand to give an error for those.", "scatter": "Independent searches of one solute's outer waters scatter by about 6 kJ/mol, which here is a standard deviation of about 0.08 in the value.", "standard potential against the hydrogen electrode, in V": {"ωB97M-V": 0.01, "PBE0-D3(BJ)": -0.15, "r²SCAN-D4": -0.43}, "agreement": "The 3 methods differ in sign, and span 0.44. They share the structures and the model of the water, whose errors aren't in that spread."}, {"model": "with no outer waters", "equation": "[WOF₄(OH)]⁻ + H⁺ + e⁻ ⇌ [WOF₄(H₂O)]⁻", "known_error": "Against 76 potentials that were measured, or follow from measured constants, ωB97M-V's values with no outer waters were 0.47 V off on average (83% of their mean size), with a mean error of +0.43. The other methods' average misses were: PBE0-D3(BJ) 0.36, r²SCAN-D4 0.27, LC-ωPBE-D3(BJ) 0.44, CCSD(T) 0.29 (on 12). Between like-charged cases that differ only in the ion or the ligand, the 104 changes were off by 29% of their measured mean size, and 99% of the 83 of 0.2 V or more had the right sign. Within one oxidation state, the 46 changes were off by 18% of their measured mean size, and 100% of the 35 of 0.2 V or more had the right sign. The check of ωB97M-V, whose marks were 0.3 V, 50% and 85%, was missed. For the 6 with this case's charges, the mean error was +0.29, with a standard deviation of 0.45. Too few have this ion or this ligand to give an error for those.", "standard potential against the hydrogen electrode, in V": {"ωB97M-V": -0.22, "PBE0-D3(BJ)": -0.35, "r²SCAN-D4": -0.69, "LC-ωPBE-D3(BJ)": -0.17}, "agreement": "The 4 methods agree in sign, and span 0.52, or 236% of ωB97M-V's value. They share the structures and the model of the water, whose errors aren't in that spread.", "in_another_continuum": {"ωB97M-V in C-PCM": -0.26}}], "change_per_unit_of_pH_V": -0.059, "free_energy's_parts_kJ_per_mol, with H₂ as the reductant": {"ωB97M-V energy in a vacuum": 41.8, "ωB97M-V SMD solvation": -46.7, "B3LYP-D4 nuclear motion, with spin and symmetry": 25.7, "total with no outer waters": 20.8, "ωB97M-V change to the model with outer waters": -21.3, "total with 12 outer waters": -0.5}, "species": [{"species": "[WOF₄(OH)]⁻", "spin": "singlet", "coordination_number": 6, "shape": "octahedral", "opposite_each_other": ["F and F", "F and O", "F and OH"], "bonds_to_the_centre": [{"donor": "F", "B3LYP-D4_lengths_Å": [1.914, 1.914, 1.933, 2.012], "ωB97M-V_bond_orders": [0.64, 0.64, 0.6, 0.45]}, {"donor": "O", "B3LYP-D4_lengths_Å": [1.721], "ωB97M-V_bond_orders": [1.78]}, {"donor": "OH", "B3LYP-D4_lengths_Å": [1.895], "ωB97M-V_bond_orders": [0.93]}], "ωB97M-V_charges_e": {"W": 2.29, "F, on average": -0.58, "OH": -0.34, "O": -0.64}, "most_positive_proton": {"on": "O", "ωB97M-V_charge_e": 0.424, "B3LYP-D4_bond_length_Å": 0.973}, "ωB97M-V_levels_eV": {"highest filled": -11.89, "lowest empty": -0.268}, "ωB97M-V_dipole_D": 3.23, "ωB97M-V_SMD_solvation_energy_kJ_per_mol": -227.3, "B3LYP-D4_zero_point_energy_kJ_per_mol": 64.3, "symmetry_number": 1, "searched": {"relaxations by the learned potential": 704, "constitutions ranked by DFT": 18, "forms that DFT began to relax": 13}, "B3LYP-D4_harmonic_wavenumbers_cm⁻¹": "128 144 180 217 223 250 285 302 309 461 483 533 567 587 651 711 974 3755", "B3LYP-D4_atoms_Å": "W 0.000 0.000 0.000; F 1.534 0.496 1.031; F -1.012 1.116 1.333; F -1.739 -0.510 -0.615; F -0.235 -1.393 1.319; O 0.028 1.591 -1.030; O 0.867 -0.934 -1.156; H -0.391 2.392 -0.671", "its_clusters_with_outer_waters": [{"hydrogen_bonds_given_to_the_outer_waters": 1, "hydrogen_bonds_taken_from_them": 4, "ωB97M-V_charge_on_them_e": -0.05, "B3LYP-D4_bonds_to_the_centre_Å": {"F": [1.905, 1.929, 1.932, 2.048], "O": [1.717], "OH": [1.873]}, "ωB97M-V_chemical_potential_less_that_with_no_outer_waters_kJ_per_mol": 17.6}], "the_first_cluster's_B3LYP-D4_atoms_Å": "W 0.000 0.000 0.000; F 1.864 0.046 0.390; F -0.062 1.565 1.319; F -1.924 0.138 0.059; F -0.217 -1.002 1.638; O 0.082 1.307 -1.339; O 0.076 -1.364 -1.040; H -0.102 2.305 -1.245; O 3.684 -0.637 -3.098; H 3.384 0.257 -2.821; H 3.194 -0.805 -3.934; O -3.000 2.691 -0.797; H -2.740 1.820 -0.448; H -2.157 3.188 -0.846; O 2.236 -1.084 -5.461; H 1.665 -0.282 -5.604; H 2.806 -1.128 -6.243; O -3.474 2.166 -3.461; H -3.351 2.396 -2.506; H -3.441 3.015 -3.928; O -1.210 0.607 -3.793; H -2.015 1.174 -3.741; H -0.732 0.794 -2.961; O 2.645 1.884 -2.437; H 1.760 1.601 -2.134; H 3.012 2.397 -1.676; O 1.213 3.875 1.045; H 0.776 3.028 1.301; H 1.175 4.450 1.824; O 0.635 1.098 -5.762; H -0.064 0.961 -5.076; H 1.151 1.876 -5.447; O 3.551 3.254 -0.236; H 4.050 4.066 -0.411; H 2.749 3.535 0.271; O -0.422 3.828 -1.103; H -0.149 4.355 -1.870; H 0.166 4.089 -0.352; O 4.958 1.170 0.958; H 4.492 1.937 0.554; H 5.854 1.492 1.133; O 2.177 3.195 -4.774; H 1.650 3.986 -4.586; H 2.368 2.795 -3.887"}, {"species": "[WOF₄(H₂O)]⁻", "spin": "doublet", "spins_tried": ["doublet"], "ωB97M-V_⟨S²⟩": 0.754, "coordination_number": 6, "shape": "distorted octahedral", "opposite_each_other": ["F and F", "F and F", "H₂O and O"], "bonds_to_the_centre": [{"donor": "F", "B3LYP-D4_lengths_Å": [1.963, 1.964, 1.966, 1.968], "ωB97M-V_bond_orders": [0.56, 0.56, 0.56, 0.56]}, {"donor": "O", "B3LYP-D4_lengths_Å": [1.714], "ωB97M-V_bond_orders": [1.82]}, {"donor": "H₂O", "B3LYP-D4_lengths_Å": [2.383], "ωB97M-V_bond_orders": [0.19]}], "ωB97M-V_charges_e": {"W": 2.04, "F, on average": -0.62, "O": -0.68, "H₂O": 0.12}, "ωB97M-V_spin_on_the_centre": 0.92, "most_positive_proton": {"on": "O", "ωB97M-V_charge_e": 0.434, "B3LYP-D4_bond_length_Å": 0.972}, "ωB97M-V_levels_eV": {"highest filled": -7.408, "lowest empty": 0.905}, "ωB97M-V_dipole_D": 6.27, "ωB97M-V_SMD_solvation_energy_kJ_per_mol": -274.1, "B3LYP-D4_zero_point_energy_kJ_per_mol": 91.6, "symmetry_number": 4, "searched": {"relaxations by the learned potential": 352, "constitutions ranked by DFT": 10, "forms that DFT began to relax": 17}, "other_forms": [{"form": "[WOF₄]⁻", "spin": "doublet", "shape": "square pyramidal", "donors": {"F": 4, "O": 1}, "free_energy_above_it_with_no_outer_waters_kJ_per_mol": {"ωB97M-V": 12.4, "PBE0-D3(BJ)": 5.3, "r²SCAN-D4": 11.6, "LC-ωPBE-D3(BJ)": 8.9}}], "B3LYP-D4_harmonic_wavenumbers_cm⁻¹": "86 127 138 147 182 188 202 216 247 255 263 410 519 521 525 571 585 974 1574 3751 3823", "B3LYP-D4_atoms_Å": "W 0.000 0.000 0.000; F 1.593 -0.249 -1.130; F -0.991 -1.097 -1.292; F 1.209 0.282 1.521; F -1.401 -0.423 1.312; O -0.439 1.597 -0.440; O 0.613 -2.221 0.612; H 1.455 -2.307 1.088; H 0.656 -2.868 -0.111", "its_clusters_with_outer_waters": [{"hydrogen_bonds_given_to_the_outer_waters": 2, "hydrogen_bonds_taken_from_them": 5, "ωB97M-V_charge_on_them_e": -0.03, "B3LYP-D4_bonds_to_the_centre_Å": {"F": [1.972, 1.977, 1.981, 1.999], "O": [1.715], "H₂O": [2.224]}, "ωB97M-V_chemical_potential_less_that_with_no_outer_waters_kJ_per_mol": -3.7}], "the_first_cluster's_B3LYP-D4_atoms_Å": "W 0.000 0.000 0.000; F 1.124 -1.599 -0.263; F -1.076 -0.624 -1.537; F 0.763 0.157 1.822; F -1.493 1.196 0.579; O 0.950 1.189 -0.791; O -1.341 -1.436 1.042; H -1.274 -2.428 0.932; H -1.672 -1.242 1.960; O -3.678 -1.592 -1.441; H -2.729 -1.368 -1.520; H -3.711 -2.402 -0.878; O 0.402 -3.916 -1.519; H 0.713 -3.037 -1.217; H -0.120 -3.735 -2.316; O -4.182 0.395 0.342; H -4.066 -0.334 -0.325; H -3.265 0.684 0.525; O 0.596 -4.364 2.785; H 0.351 -4.956 3.513; H 0.567 -3.452 3.173; O -1.166 -4.071 0.737; H -0.552 -4.290 1.484; H -0.631 -4.139 -0.090; O 0.442 -1.809 3.787; H -0.519 -1.677 3.890; H 0.678 -1.163 3.090; O -2.215 3.157 -1.291; H -3.192 3.018 -1.303; H -1.901 2.534 -0.608; O -4.861 -0.924 2.654; H -4.681 -0.465 1.794; H -5.169 -1.810 2.409; O -4.931 2.536 -1.216; H -4.767 1.762 -0.621; H -5.456 3.155 -0.686; O -2.290 -0.913 3.503; H -3.260 -0.961 3.285; H -2.134 0.013 3.745; O -3.852 -3.823 0.203; H -4.309 -3.538 1.009; H -2.921 -3.985 0.483; O -1.109 2.191 -3.629; H -1.542 2.666 -4.353; H -1.528 2.550 -2.809"}], "run_times": ["a search by a learned potential (OrbMol-v2, with a cheap continuum), with single points by B3LYP-D4 in C-PCM water in PySCF, 2 runs (3 to 11 atoms): 18 to 103 s each on 8 vCPUs (AMD EPYC).", "relaxation of the likeliest forms by B3LYP-D4 in C-PCM water, in PySCF, 3 runs (3 to 8 atoms): 17 to 210 s each on 4 vCPUs (AMD EPYC).", "a search by a learned potential (OrbMol-v2, with a cheap continuum), with single points and forces by B3LYP-D4 in C-PCM water in PySCF, 2 runs (9 to 11 atoms): 118 to 150 s each on 8 vCPUs (AMD EPYC).", "a search by a learned potential (OrbMol-v2, with a cheap continuum and a closed-shell stand-in for the centre), with single points by B3LYP-D4 in C-PCM water in PySCF (11 atoms): 68 s on 8 vCPUs (AMD EPYC).", "a search by a learned potential (OrbMol-v2, with a cheap continuum and a closed-shell stand-in for the centre), with single points and forces by B3LYP-D4 in C-PCM water in PySCF, 2 runs (11 to 12 atoms): 133 to 169 s each on 8 vCPUs (AMD EPYC, Intel Xeon).", "relaxation of the likeliest forms by B3LYP-D4 in C-PCM water, in PySCF, 3 runs (9 to 11 atoms): 114 to 533 s each on 8 vCPUs (AMD EPYC, Intel Xeon).", "vibrations by B3LYP-D4 in C-PCM water, in PySCF, 5 runs (2 to 9 atoms): 5 to 238 s each on 4 vCPUs (AMD EPYC).", "def2-TZVPD single points in PySCF, in four functionals in SMD water, and in ωB97M-V also in C-PCM and a vacuum, 6 runs (2 to 9 atoms): 5 to 206 s each on 4 vCPUs (AMD EPYC).", "a search for forms with more bound waters by a learned potential (OrbMol-v2, with a cheap continuum), with single points by B3LYP-D4 in C-PCM water in PySCF (11 atoms): 26 s on 8 vCPUs (AMD EPYC).", "a search of outer waters by a learned potential (OrbMol-v2, with a cheap continuum), 2 runs (44 to 45 atoms): 497 to 702 s each on 32 vCPUs (AMD EPYC, Intel Xeon).", "relaxation with outer waters by B3LYP-D4 in C-PCM water, in PySCF, 4 runs (44 to 45 atoms): 979 to 1,454 s each on 16 vCPUs (AMD EPYC, Intel Xeon).", "a search of outer waters by a learned potential (OrbMol-v2, with a cheap continuum), with a closed-shell stand-in for the centre, 2 runs (44 to 45 atoms): 892 to 1,310 s each on 32 vCPUs (AMD EPYC).", "vibrations with outer waters by B3LYP-D4 in C-PCM water, in PySCF, 3 runs (44 to 45 atoms): 1,548 to 2,274 s each on 32 vCPUs (AMD EPYC, Intel Xeon).", "def2-TZVPD single points in PySCF, in three functionals in SMD water, 2 runs (44 to 45 atoms): 1,003 to 1,050 s each on 16 vCPUs (AMD EPYC, Intel Xeon).", "relaxation by B3LYP-D4 in C-PCM water, in PySCF (2 atoms): 17 s on 4 vCPUs (AMD EPYC)."]}